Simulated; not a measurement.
{"fragment": "cyclo[CCHCHCHCHCH]", "formula": "C6H5", "face": "γ-TiAl(110)", "about": "Part of a network of reactions for the thermal atomic layer deposition of TiAl on itself. The slab was cut from the crystal at rev-vdW-DF2's lattice (a = 2.808, c = 4.064 Å), and is 8.4 Å thick, with its lowest 57% of atoms held and Al outermost. Its indices are those of the usual four-atom cell, whose a is √2 times that one. In rev-vdW-DF2 it had the lowest surface energy, by only 1 to 3%, of 8 endings of 5 low-index faces that aren't polar, each in its smallest cell, at chemical potentials midway between those of the film's equilibria with its two neighbouring solids. In rev-vdW-DF2's tests of this slab with Cl, CO and an adatom, a finer k-mesh than the energies' moved an energy of adsorption by up to 0.02 eV (1.3%), a wider cell (where the site was the same) by 0.02 eV (1.4%), and more held layers by 0.09 eV (6.0%), where the percentages are of those energies' mean size. The film is taken to be this form of the crystal, though it may grow in another, or be amorphous. The clean slab has no moment in rev-vdW-DF2, but r²SCAN+rVV10 has a magnetic state that is 5 meV an atom lower, which isn't used.", "method": "Plane-wave PAW DFT. rev-vdW-DF2 made the structures and vibrations, from starts that learned potentials proposed, and r²SCAN+rVV10, optB88-vdW and RPBE are single points on those structures. optB88-vdW is close kin to rev-vdW-DF2, so their agreement shows little, and RPBE has no dispersion, so it binds large fragments too weakly. A star marks what is adsorbed. Each fragment is alone in its cell on a clean face, where a film that grows is crowded and rough. Energies are electronic, with no zero-point energy unless they say so. The slab is Al48Ti36, with its lowest 48 atoms held, in a cell of 1.37 nm² by 27.5 Å, with a dipole correction. Its k-mesh is 2×2 shifted for structures and 3×3 for energies, which are extrapolated from a Gaussian smearing of 0.2 eV. Each energy had a search for lower electronic states. rev-vdW-DF2's also tested for a magnet, and the other methods have spin only where it found one. Free molecules and solids were relaxed in rev-vdW-DF2 too, in cells and meshes of their own, and each method has one cutoff for them and the slab. Atoms count as bonded within 1.22 times the sum of their covalent radii plus 0.1 Å, and hollows of different stacking aren't told apart. Wavenumbers are with the slab held still, so by the reduced mass the stretch of a bond to one of its atoms is too low, by up to about half where that atom is much the lighter.", "search": "The learned potential PET-MAD relaxed 112 starts, which were made by docking it at random sites. It then tried 96 changes to the lowest. Another learned potential relaxed 144 more starts. DFT relaxed 5 of the proposed structures.", "known_errors": ["Against 9 binding energies of H, O and small molecules on Ru, Rh and Ir, derived from measurements, the mean absolute error was 0.33 eV (29% of the mean size) in rev-vdW-DF2, 0.49 (43%) in r²SCAN+rVV10, 0.33 (29%) in optB88-vdW and 0.29 (25%) in RPBE. In rev-vdW-DF2, all of them were too strong. RPBE's error is mostly that of NH₃ and two alkanes, which it binds too weakly or not at all. In rev-vdW-DF2, 7 differences between them of over 0.2 eV (0.61 on average) were 25% off, and 100% had the right sign. So rev-vdW-DF2 missed our pass mark (0.2 eV and 25%, with differences under 50% off and 85% right in sign). Trends between faces are barely tested. No measured case had a halogen, a precursor or a large ligand, or was on Mo or a compound.", "A random 75 early fragments were searched again, about three times as hard and from another seed. In rev-vdW-DF2 that found a state over 0.1 eV lower (3% of a mean formation energy) in 6 of them, by at most 0.8 eV. The larger ones among them had had about 50 to 65 starts on PET-MAD, where later ones have 112."], "first_starts_that_became_something_else_on_PET-MAD": {"cyclo[CCCHCHCHCH]* + H*": 1}, "formation_energy_eV": {"reaction": "6 CH4(g) → cyclo[CCHCHCHCHCH]* + 9.5 H2(g)", "rev-vdW-DF2": 6.64, "r²SCAN+rVV10": 7.6, "optB88-vdW": 6.5, "RPBE": 7.95, "range": "1.45 eV, 20% of their mean size (1.10 eV without RPBE)", "signs": "agree"}, "in_rev-vdW-DF2": {"bonded": "C to 2 Al", "bonds_to_the_slab_Å": {"C1–Al(s)": [2.1, 2.31]}, "own_bonds_Å": {"C1–C2": 1.42, "C2–C4": 1.39, "C4–C6": 1.4, "C6–C8": 1.4, "C1–C10": 1.42, "C8–C10": 1.39}, "bader_charge_e": -0.88, "bader_charges_e": {"C1": -0.88, "C2": -0.04, "C4": -0.02, "C6": -0.01, "C8": -0.02, "C10": -0.04}, "work_function_eV": {"clean": 4.29, "with_it": 3.87}, "largest_move_of_a_slab_atom_Å": 0.12, "wavenumbers_cm-1": "51 58 81 122 159 164 377 403 609 622 682 714 832 916 959 980 983 988 1034 1059 1150 1175 1276 1321 1407 1447 1542 1558 3039 3041 3073 3080 3096", "poses_and_their_eV_above_it_on_the_structures_mesh": [["C to 2 Al", 0.0], ["C to 1 Al", 0.02], ["C to 1 Al and 1 Ti; C to 1 Al; C to 1 Al and 2 Ti; H to 1 Ti", 0.29]], "structure_Å": "C1 0.00 0.00 1.77; C2 1.21 -0.22 2.48; H3 2.16 -0.04 1.97; C4 1.22 -0.67 3.80; H5 2.18 -0.83 4.30; C6 0.02 -0.91 4.46; H7 0.03 -1.28 5.49; C8 -1.19 -0.69 3.81; H9 -2.14 -0.88 4.32; C10 -1.20 -0.25 2.49; H11 -2.16 -0.08 1.98; Al(s) 0.00 -1.53 0.03; Al(s) -0.01 1.27 0.10"}, "run_times": ["a search for a fragment's poses with the learned potential PET-MAD (95 atoms): 773 s on 16 vCPUs (AMD EPYC).", "relaxations with a learned potential, and not DFT (95 atoms): 29 s on one shared H100.", "rev-vdW-DF2 relaxation of a slab, 6 runs (84 to 95 atoms): 24 to 473 s each on 16 vCPUs (AMD EPYC, Intel Xeon).", "rev-vdW-DF2 single point on a slab, with a search for lower electronic states, 4 runs (84 to 95 atoms): 22 to 439 s each on 16 vCPUs (AMD EPYC).", "r²SCAN+rVV10 single point on a slab, with a search for lower electronic states, 2 runs (84 to 95 atoms): 122 to 672 s each on 16 vCPUs (AMD EPYC, Intel Xeon).", "optB88-vdW single point on a slab, with a search for lower electronic states, 2 runs (84 to 95 atoms): 37 to 73 s each on 16 vCPUs (AMD EPYC).", "RPBE single point on a slab, with a search for lower electronic states, 2 runs (84 to 95 atoms): 27 to 35 s each on 16 vCPUs (AMD EPYC).", "rev-vdW-DF2 force constants of an adsorbate by finite differences in the DFT code, 2 runs (95 atoms): 436 to 518 s each on 16 vCPUs (AMD EPYC)."]}